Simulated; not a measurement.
{"series": "Hf0.75Zr0.25O2 with n Si on cation sites, in a cell of 32 formula units, stress-free", "what_changes": "the number n", "about": "These values are gathered from the members' own records, and the series may have further members that aren't given here. A pair of members is compared in the methods that have both. The methods disagree on it if two put it in opposite orders, each by more than any stated margin, and it's otherwise too close to tell if one is within that margin. Signs are counted likewise. A percentage is null where the mean size is within the margin. Agreement between methods doesn't show that they're right.", "quantities": [{"quantity": "the monoclinic (P2₁/c) phase's energy over the polar phase's, in meV per formula unit", "methods_and_checks": ["DFT, from structures that the learned potential PET-MAD proposed. Each semilocal functional has its own relaxations, and any other method is a single point on those of r²SCAN+rVV10. The nearest checks against measurements follow, for r²SCAN+rVV10. The tetragonal phase's energy over the monoclinic's at 0 K, against the heats of that change in hot HfO2 and ZrO2: 28% too high on 2 values (mark 30%); the change is 98% off. This missed our marks. Whether the dopants with which one lab found a high remanent polarisation (Y, La, Sr, Ba, Nd, Sm and Er) favour polar over monoclinic HfO2, at 6.25%, more than those with a low one (Al, Ga, In, Mg, Co and Ni): 42 of 42 pairs go the right way. This met our marks. The order within either group wasn't tested. Which way HfO2's phases move with more Y, Sr, Ba, Mg or Ce, against experiment: 5 of 6 go the right way. This met our marks. The wrong one is Mg's."], "members": [{"member": "n = 0 (Hf24Zr8O64)", "r²SCAN+rVV10": -41.5, "r²SCAN": -58.7, "PBEsol": -58.6, "LDA": -46.8, "HSE06": -67.5}, {"member": "n = 1 (Hf23Zr8SiO64)", "r²SCAN+rVV10": -39.2, "r²SCAN": -56.1, "PBEsol": -56.3, "LDA": -45.6, "HSE06": -67.1}, {"member": "n = 2 (Hf23Zr7Si2O64)", "r²SCAN+rVV10": -39.2, "r²SCAN": -55.2, "PBEsol": -51.5, "LDA": -40.8, "HSE06": -66.2}], "agreement": {"margin": 2.0, "all methods": {"on_each_member's_sign": {"agree": 3, "disagree": 0}, "on_each_pair's_order": {"agree": 0, "disagree": 0, "too_close_to_tell": 3}}, "r²SCAN against r²SCAN+rVV10": {"on_each_member's_sign": {"agree": 3, "disagree": 0}, "on_each_pair's_order": {"agree": 2, "disagree": 0, "too_close_to_tell": 1}, "mean_difference": -16.7, "mean_absolute_difference_as_percent_of_the_mean_size": 41.8, "mean_absolute_difference_in_changes_between_members_as_percent_of_their_mean_size": null}, "PBEsol against r²SCAN+rVV10": {"on_each_member's_sign": {"agree": 3, "disagree": 0}, "on_each_pair's_order": {"agree": 2, "disagree": 0, "too_close_to_tell": 1}, "mean_difference": -15.5, "mean_absolute_difference_as_percent_of_the_mean_size": 38.8, "mean_absolute_difference_in_changes_between_members_as_percent_of_their_mean_size": null}, "LDA against r²SCAN+rVV10": {"on_each_member's_sign": {"agree": 3, "disagree": 0}, "on_each_pair's_order": {"agree": 1, "disagree": 0, "too_close_to_tell": 2}, "mean_difference": -4.43, "mean_absolute_difference_as_percent_of_the_mean_size": 11.1, "mean_absolute_difference_in_changes_between_members_as_percent_of_their_mean_size": null}, "HSE06 against r²SCAN+rVV10": {"on_each_member's_sign": {"agree": 3, "disagree": 0}, "on_each_pair's_order": {"agree": 0, "disagree": 0, "too_close_to_tell": 3}, "mean_difference": -27.0, "mean_absolute_difference_as_percent_of_the_mean_size": 67.5, "mean_absolute_difference_in_changes_between_members_as_percent_of_their_mean_size": null}}}, {"quantity": "the tetragonal (P4₂/nmc) phase's energy over the polar phase's, in meV per formula unit", "methods_and_checks": ["DFT, from structures that the learned potential PET-MAD proposed. Each semilocal functional has its own relaxations, and any other method is a single point on those of r²SCAN+rVV10. The nearest checks against measurements follow, for r²SCAN+rVV10. The tetragonal phase's energy over the monoclinic's at 0 K, against the heats of that change in hot HfO2 and ZrO2: 28% too high on 2 values (mark 30%); the change is 98% off. This missed our marks. Whether the dopants with which one lab found a high remanent polarisation (Y, La, Sr, Ba, Nd, Sm and Er) favour polar over monoclinic HfO2, at 6.25%, more than those with a low one (Al, Ga, In, Mg, Co and Ni): 42 of 42 pairs go the right way. This met our marks. The order within either group wasn't tested. Which way HfO2's phases move with more Y, Sr, Ba, Mg or Ce, against experiment: 5 of 6 go the right way. This met our marks. The wrong one is Mg's."], "members": [{"member": "n = 0 (Hf24Zr8O64)", "r²SCAN+rVV10": 67.5, "r²SCAN": 69.4, "PBEsol": 62.8, "LDA": 53.7, "HSE06": 65.6}, {"member": "n = 1 (Hf23Zr8SiO64)", "note": "Its own record lists a doubt. The cell that is listed as tetragonal is so only on average. It has distorted with the cell's own period, and only 48% of the Hf and Zr that could have eight bonds keep them. An undistorted tetragonal phase would lie higher.", "r²SCAN+rVV10": 11.2, "r²SCAN": 10.3, "PBEsol": 13.9, "LDA": 10.7, "HSE06": 8.5}, {"member": "n = 2 (Hf23Zr7Si2O64)", "note": "Its own record lists a doubt. The cell that is listed as tetragonal is so only on average. It has distorted with the cell's own period, and only 67% of the Hf and Zr that could have eight bonds keep them. An undistorted tetragonal phase would lie higher.", "r²SCAN+rVV10": -20.4, "r²SCAN": -17.9, "PBEsol": -11.9, "LDA": -18.2, "HSE06": -19.4}], "agreement": {"margin": 2.0, "all methods": {"on_each_member's_sign": {"agree": 3, "disagree": 0}, "on_each_pair's_order": {"agree": 3, "disagree": 0}}, "r²SCAN against r²SCAN+rVV10": {"on_each_member's_sign": {"agree": 3, "disagree": 0}, "on_each_pair's_order": {"agree": 3, "disagree": 0}, "mean_difference": 1.17, "mean_absolute_difference_as_percent_of_the_mean_size": 5.3, "mean_absolute_difference_in_changes_between_members_as_percent_of_their_mean_size": 3.9}, "PBEsol against r²SCAN+rVV10": {"on_each_member's_sign": {"agree": 3, "disagree": 0}, "on_each_pair's_order": {"agree": 3, "disagree": 0}, "mean_difference": 2.17, "mean_absolute_difference_as_percent_of_the_mean_size": 16.0, "mean_absolute_difference_in_changes_between_members_as_percent_of_their_mean_size": 15.0}, "LDA against r²SCAN+rVV10": {"on_each_member's_sign": {"agree": 3, "disagree": 0}, "on_each_pair's_order": {"agree": 3, "disagree": 0}, "mean_difference": -4.03, "mean_absolute_difference_as_percent_of_the_mean_size": 16.6, "mean_absolute_difference_in_changes_between_members_as_percent_of_their_mean_size": 18.2}, "HSE06 against r²SCAN+rVV10": {"on_each_member's_sign": {"agree": 3, "disagree": 0}, "on_each_pair's_order": {"agree": 3, "disagree": 0}, "mean_difference": -1.2, "mean_absolute_difference_as_percent_of_the_mean_size": 5.7, "mean_absolute_difference_in_changes_between_members_as_percent_of_their_mean_size": 4.2}}}, {"quantity": "the polar phase's gap, in eV", "methods_and_checks": ["DFT, from structures that the learned potential PET-MAD proposed. Each semilocal functional has its own relaxations, and any other method is a single point on those of r²SCAN+rVV10. The gap counts a defect's level. The nearest checks against measurements follow. The HSE06 gap, against a film of Hf0.5Zr0.5O2: 6% too high on 1 value (mark 10%). This met our marks."], "members": [{"member": "n = 0 (Hf24Zr8O64)", "r²SCAN+rVV10": 4.68, "r²SCAN": 4.67, "PBEsol": 4.12, "LDA": 4.14, "HSE06": 5.82}, {"member": "n = 1 (Hf23Zr8SiO64)", "r²SCAN+rVV10": 4.62, "r²SCAN": 4.63, "PBEsol": 4.06, "LDA": 4.06, "HSE06": 5.77}, {"member": "n = 2 (Hf23Zr7Si2O64)", "r²SCAN+rVV10": 4.71, "r²SCAN": 4.73, "PBEsol": 4.16, "LDA": 4.15, "HSE06": 5.87}], "agreement": {"margin": 0.03, "all methods": {"on_each_member's_sign": {"agree": 3, "disagree": 0}, "on_each_pair's_order": {"agree": 2, "disagree": 0, "too_close_to_tell": 1}}, "r²SCAN against r²SCAN+rVV10": {"on_each_member's_sign": {"agree": 3, "disagree": 0}, "on_each_pair's_order": {"agree": 2, "disagree": 0, "too_close_to_tell": 1}, "mean_difference": 0.00667, "mean_absolute_difference_as_percent_of_the_mean_size": 0.3, "mean_absolute_difference_in_changes_between_members_as_percent_of_their_mean_size": 33.3}, "PBEsol against r²SCAN+rVV10": {"on_each_member's_sign": {"agree": 3, "disagree": 0}, "on_each_pair's_order": {"agree": 2, "disagree": 0, "too_close_to_tell": 1}, "mean_difference": -0.557, "mean_absolute_difference_as_percent_of_the_mean_size": 11.9, "mean_absolute_difference_in_changes_between_members_as_percent_of_their_mean_size": 11.1}, "LDA against r²SCAN+rVV10": {"on_each_member's_sign": {"agree": 3, "disagree": 0}, "on_each_pair's_order": {"agree": 2, "disagree": 0, "too_close_to_tell": 1}, "mean_difference": -0.553, "mean_absolute_difference_as_percent_of_the_mean_size": 11.8, "mean_absolute_difference_in_changes_between_members_as_percent_of_their_mean_size": 22.2}, "HSE06 against r²SCAN+rVV10": {"on_each_member's_sign": {"agree": 3, "disagree": 0}, "on_each_pair's_order": {"agree": 2, "disagree": 0, "too_close_to_tell": 1}, "mean_difference": 1.15, "mean_absolute_difference_as_percent_of_the_mean_size": 24.6, "mean_absolute_difference_in_changes_between_members_as_percent_of_their_mean_size": 22.2}}}, {"quantity": "the barrier to uniform reversal by the tetragonal structure, in meV per formula unit", "methods_and_checks": ["DFT, from structures that the learned potential PET-MAD proposed. Each semilocal functional has its own relaxations, and any other method is a single point on those of r²SCAN+rVV10. A barrier is its top over the starting state, so it leaves out the larger climb from any lower structure on the way. Barriers have no measured values. The nearest checks against measurements follow, for r²SCAN+rVV10. The steepest slope of a uniform reversal's energy against its polarisation, on the route where it's least, against the coercive fields along c of (111) HfO2 films with Ce, Y or Zr: 7.7 times as large on 5 values (mark 50%). This missed our marks. Films switch by nuclei and moving walls."], "members": [{"member": "n = 0 (Hf24Zr8O64)", "r²SCAN+rVV10": 73.4, "r²SCAN": 72.5, "PBEsol": 69.1, "LDA": 67.3, "HSE06": 69.7}, {"member": "n = 1 (Hf23Zr8SiO64)", "r²SCAN+rVV10": 31.3, "r²SCAN": 27.9, "PBEsol": 36.0, "LDA": 36.5, "HSE06": 26.9}, {"member": "n = 2 (Hf23Zr7Si2O64)", "note": "Its own record lists a doubt. In r²SCAN+rVV10 the band by the tetragonal structure passes through a structure 20 meV per formula unit below both polar states. The barrier that is given counts from the start, and the climb out of that structure is larger.", "r²SCAN+rVV10": 17.9, "r²SCAN": 17.4, "PBEsol": 25.4, "LDA": 28.2, "HSE06": 16.1}], "agreement": {"margin": 2.0, "all methods": {"on_each_member's_sign": {"agree": 3, "disagree": 0}, "on_each_pair's_order": {"agree": 3, "disagree": 0}}, "r²SCAN against r²SCAN+rVV10": {"on_each_member's_sign": {"agree": 3, "disagree": 0}, "on_each_pair's_order": {"agree": 3, "disagree": 0}, "mean_difference": -1.6, "mean_absolute_difference_as_percent_of_the_mean_size": 3.9, "mean_absolute_difference_in_changes_between_members_as_percent_of_their_mean_size": 5.2}, "PBEsol against r²SCAN+rVV10": {"on_each_member's_sign": {"agree": 3, "disagree": 0}, "on_each_pair's_order": {"agree": 3, "disagree": 0}, "mean_difference": 2.63, "mean_absolute_difference_as_percent_of_the_mean_size": 13.5, "mean_absolute_difference_in_changes_between_members_as_percent_of_their_mean_size": 21.3}, "LDA against r²SCAN+rVV10": {"on_each_member's_sign": {"agree": 3, "disagree": 0}, "on_each_pair's_order": {"agree": 3, "disagree": 0}, "mean_difference": 3.13, "mean_absolute_difference_as_percent_of_the_mean_size": 17.6, "mean_absolute_difference_in_changes_between_members_as_percent_of_their_mean_size": 29.5}, "HSE06 against r²SCAN+rVV10": {"on_each_member's_sign": {"agree": 3, "disagree": 0}, "on_each_pair's_order": {"agree": 3, "disagree": 0}, "mean_difference": -3.3, "mean_absolute_difference_as_percent_of_the_mean_size": 8.1, "mean_absolute_difference_in_changes_between_members_as_percent_of_their_mean_size": 4.7}}}, {"quantity": "the barrier to uniform reversal across the cation planes, in meV per formula unit", "methods_and_checks": ["DFT, from structures that the learned potential PET-MAD proposed. Each semilocal functional has its own relaxations, and any other method is a single point on those of r²SCAN+rVV10. A barrier is its top over the starting state, so it leaves out the larger climb from any lower structure on the way. Barriers have no measured values. The nearest checks against measurements follow, for r²SCAN+rVV10. The steepest slope of a uniform reversal's energy against its polarisation, on the route where it's least, against the coercive fields along c of (111) HfO2 films with Ce, Y or Zr: 7.7 times as large on 5 values (mark 50%). This missed our marks. Films switch by nuclei and moving walls."], "members": [{"member": "n = 0 (Hf24Zr8O64)", "r²SCAN+rVV10": 157.8, "r²SCAN": 171.6, "PBEsol": 161.3, "LDA": 157.1, "HSE06": 190.7}, {"member": "n = 1 (Hf23Zr8SiO64)", "r²SCAN+rVV10": 170.1, "r²SCAN": 181.8, "PBEsol": 165.3, "LDA": 159.9, "HSE06": 199.9}, {"member": "n = 2 (Hf23Zr7Si2O64)", "r²SCAN+rVV10": 186.3, "r²SCAN": 196.1, "PBEsol": 187.2, "LDA": 186.2, "HSE06": 210.4}], "agreement": {"margin": 2.0, "all methods": {"on_each_member's_sign": {"agree": 3, "disagree": 0}, "on_each_pair's_order": {"agree": 3, "disagree": 0}}, "r²SCAN against r²SCAN+rVV10": {"on_each_member's_sign": {"agree": 3, "disagree": 0}, "on_each_pair's_order": {"agree": 3, "disagree": 0}, "mean_difference": 11.8, "mean_absolute_difference_as_percent_of_the_mean_size": 6.9, "mean_absolute_difference_in_changes_between_members_as_percent_of_their_mean_size": 14.0}, "PBEsol against r²SCAN+rVV10": {"on_each_member's_sign": {"agree": 3, "disagree": 0}, "on_each_pair's_order": {"agree": 3, "disagree": 0}, "mean_difference": -0.133, "mean_absolute_difference_as_percent_of_the_mean_size": 1.8, "mean_absolute_difference_in_changes_between_members_as_percent_of_their_mean_size": 29.1}, "LDA against r²SCAN+rVV10": {"on_each_member's_sign": {"agree": 3, "disagree": 0}, "on_each_pair's_order": {"agree": 3, "disagree": 0}, "mean_difference": -3.67, "mean_absolute_difference_as_percent_of_the_mean_size": 2.1, "mean_absolute_difference_in_changes_between_members_as_percent_of_their_mean_size": 35.4}, "HSE06 against r²SCAN+rVV10": {"on_each_member's_sign": {"agree": 3, "disagree": 0}, "on_each_pair's_order": {"agree": 3, "disagree": 0}, "mean_difference": 28.9, "mean_absolute_difference_as_percent_of_the_mean_size": 16.9, "mean_absolute_difference_in_changes_between_members_as_percent_of_their_mean_size": 30.9}}}, {"quantity": "the barrier on the lowest free path found, in meV per formula unit", "methods_and_checks": ["DFT, from structures that the learned potential PET-MAD proposed. Each semilocal functional has its own relaxations, and any other method is a single point on those of r²SCAN+rVV10. A barrier is its top over the starting state, so it leaves out the larger climb from any lower structure on the way. On a free path the rows of atoms needn't reverse in step, so its barrier depends on the cell's size. The main method is r²SCAN+rVV10. The other methods have only the saddle that is highest in the main one. Barriers have no measured values. The nearest checks against measurements follow, for r²SCAN+rVV10. The steepest slope of a uniform reversal's energy against its polarisation, on the route where it's least, against the coercive fields along c of (111) HfO2 films with Ce, Y or Zr: 7.7 times as large on 5 values (mark 50%). This missed our marks. Films switch by nuclei and moving walls."], "members": [{"member": "n = 0 (Hf24Zr8O64)", "r²SCAN+rVV10": 58.7, "r²SCAN": 63.3, "PBEsol": 58.1, "LDA": 57.7}, {"member": "n = 1 (Hf23Zr8SiO64)", "r²SCAN+rVV10": 20.9, "r²SCAN": 18.8, "PBEsol": 25.0, "LDA": 24.4, "HSE06": 17.5}, {"member": "n = 2 (Hf23Zr7Si2O64)", "note": "Its own record lists a doubt. In PET-MAD the free path passes through a structure 20 meV per formula unit below both polar states. The barrier that is given counts from the start, and the climb out of that structure is larger. The structure found as the free path's top lies no higher than an end of its path in LDA (6.7 meV per formula unit), so it's no top there, and isn't given as a barrier.", "r²SCAN+rVV10": 4.2, "r²SCAN": 2.5, "PBEsol": 9.2, "HSE06": 2.9}]}, {"quantity": "the polarisation that reverses by the tetragonal structure, in μC/cm²", "methods_and_checks": ["DFT, from structures that the learned potential PET-MAD proposed. Each semilocal functional has its own relaxations, and any other method is a single point on those of r²SCAN+rVV10. The nearest checks against measurements follow, for r²SCAN+rVV10. The polarisation by the tetragonal route, against spontaneous ones inferred from Y-doped HfO2 films: 12% off on 3 values (mark 20%). This met our marks. That polarisation, against √3 times the remanent one of (111) HfO2 films with Ce, Y or Zr: 2.1 times as large on 5 values (mark 20%); the changes are 46% off; 2 of 2 go the right way. This missed our marks. A remanent value counts only the part of a film that is polar and switches."], "members": [{"member": "n = 0 (Hf24Zr8O64)", "r²SCAN+rVV10": 53.8, "r²SCAN": 52.1, "PBEsol": 54.4, "LDA": 56.7}, {"member": "n = 1 (Hf23Zr8SiO64)", "r²SCAN+rVV10": 48.4, "r²SCAN": 45.9, "PBEsol": 49.1, "LDA": 51.9}, {"member": "n = 2 (Hf23Zr7Si2O64)", "r²SCAN+rVV10": 41.8, "r²SCAN": 38.7, "PBEsol": 43.1, "LDA": 46.5}], "agreement": {"margin": 0.3, "all methods": {"on_each_member's_sign": {"agree": 3, "disagree": 0}, "on_each_pair's_order": {"agree": 3, "disagree": 0}}, "r²SCAN against r²SCAN+rVV10": {"on_each_member's_sign": {"agree": 3, "disagree": 0}, "on_each_pair's_order": {"agree": 3, "disagree": 0}, "mean_difference": -2.43, "mean_absolute_difference_as_percent_of_the_mean_size": 5.1, "mean_absolute_difference_in_changes_between_members_as_percent_of_their_mean_size": 11.7}, "PBEsol against r²SCAN+rVV10": {"on_each_member's_sign": {"agree": 3, "disagree": 0}, "on_each_pair's_order": {"agree": 3, "disagree": 0}, "mean_difference": 0.867, "mean_absolute_difference_as_percent_of_the_mean_size": 1.8, "mean_absolute_difference_in_changes_between_members_as_percent_of_their_mean_size": 5.8}, "LDA against r²SCAN+rVV10": {"on_each_member's_sign": {"agree": 3, "disagree": 0}, "on_each_pair's_order": {"agree": 3, "disagree": 0}, "mean_difference": 3.7, "mean_absolute_difference_as_percent_of_the_mean_size": 7.7, "mean_absolute_difference_in_changes_between_members_as_percent_of_their_mean_size": 15.0}}}, {"quantity": "the polarisation that reverses across the cation planes, in μC/cm²", "methods_and_checks": ["DFT, from structures that the learned potential PET-MAD proposed. Each semilocal functional has its own relaxations, and any other method is a single point on those of r²SCAN+rVV10. The nearest checks against measurements follow, for r²SCAN+rVV10. The polarisation by the tetragonal route, against spontaneous ones inferred from Y-doped HfO2 films: 12% off on 3 values (mark 20%). This met our marks. That polarisation, against √3 times the remanent one of (111) HfO2 films with Ce, Y or Zr: 2.1 times as large on 5 values (mark 20%); the changes are 46% off; 2 of 2 go the right way. This missed our marks. A remanent value counts only the part of a film that is polar and switches."], "members": [{"member": "n = 0 (Hf24Zr8O64)", "r²SCAN+rVV10": 67.8, "r²SCAN": 68.9, "PBEsol": 67.3, "LDA": 67.1}, {"member": "n = 1 (Hf23Zr8SiO64)", "r²SCAN+rVV10": 73.2, "r²SCAN": 74.9, "PBEsol": 72.7, "LDA": 72.0}, {"member": "n = 2 (Hf23Zr7Si2O64)", "r²SCAN+rVV10": 81.5, "r²SCAN": 83.9, "PBEsol": 80.4, "LDA": 79.3}], "agreement": {"margin": 0.3, "all methods": {"on_each_member's_sign": {"agree": 3, "disagree": 0}, "on_each_pair's_order": {"agree": 3, "disagree": 0}}, "r²SCAN against r²SCAN+rVV10": {"on_each_member's_sign": {"agree": 3, "disagree": 0}, "on_each_pair's_order": {"agree": 3, "disagree": 0}, "mean_difference": 1.73, "mean_absolute_difference_as_percent_of_the_mean_size": 2.3, "mean_absolute_difference_in_changes_between_members_as_percent_of_their_mean_size": 9.5}, "PBEsol against r²SCAN+rVV10": {"on_each_member's_sign": {"agree": 3, "disagree": 0}, "on_each_pair's_order": {"agree": 3, "disagree": 0}, "mean_difference": -0.7, "mean_absolute_difference_as_percent_of_the_mean_size": 0.9, "mean_absolute_difference_in_changes_between_members_as_percent_of_their_mean_size": 4.4}, "LDA against r²SCAN+rVV10": {"on_each_member's_sign": {"agree": 3, "disagree": 0}, "on_each_pair's_order": {"agree": 3, "disagree": 0}, "mean_difference": -1.37, "mean_absolute_difference_as_percent_of_the_mean_size": 1.8, "mean_absolute_difference_in_changes_between_members_as_percent_of_their_mean_size": 10.9}}}]}